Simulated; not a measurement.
{"formula": "Sr13Mn8O30", "space_group": "P-1", "property": "effective masses", "method": {"name": "r²SCAN+U without spin–orbit coupling or phonons, as the bare bands' conductivity masses, averaged over each edge's carriers at 300 K", "program": "The DFT code and BoltzTraP2 26.3.1"}, "notes": ["A carrier's mass is the harmonic mean over directions.", "The distance to the next band is the least at one k-point, among the states within 0.1 eV of the edge.", "A density-of-states mass is that of one band with both spins which would hold as many carriers.", "The moments are held in their order, which a real crystal may have lost at 300 K. Another order, even of nearly the same energy, can halve or double a heavy mass.", "Values are capped at 50 mₑ. A heavier mass is only rough, and the interpolation's noise can make it far too light.", "These masses can depend strongly on the U, and with the same U two codes differed by a quarter in one of our tests. Real carriers in such a crystal may hop as small polarons, which are left out.", "Coordinates of k are in the reciprocal axes of the conventional cell.", "The remaining notes are on the crystal's structure and ground state.", "In our tests on oxides, the gap in r²SCAN with a U missed measured ones by 0.5 eV on average, and was about as often too wide as too narrow.", "r²SCAN+U can choose the wrong magnetic order, or give one to a crystal that really has none."], "caution": "Some of these results are doubtful; see the notes after them.", "structure": {"cell": {"a": 6.784, "b": 9.658, "c": 10.506, "alpha": 90.77, "beta": 91.83, "gamma": 90.82}, "sites": [["Sr", "1a", 0, 0, 0], ["Sr", "2i", 0.1443, 0.8481, 0.304], ["Sr", "2i", 0.1448, 0.6446, 0.7863], ["Sr", "2i", 0.3277, 0.504, 0.1832], ["Sr", "2i", 0.3302, 0.9977, 0.6781], ["Sr", "2i", 0.5014, 0.3167, 0.4699], ["Sr", "2i", 0.4998, 0.1883, 0.9693], ["Mn", "2i", 0.0858, 0.3323, 0.9278], ["Mn", "2i", 0.0852, 0.1664, 0.4252], ["Mn", "2i", 0.2797, 0.1671, 0.2196], ["Mn", "2i", 0.2828, 0.3306, 0.7213], ["O", "1b", 0, 0, 0.5], ["O", "1c", 0, 0.5, 0], ["O", "2i", 0.0102, 0.0985, 0.2541], ["O", "2i", 0.0153, 0.3931, 0.762], ["O", "2i", 0.1641, 0.7283, 0.0388], ["O", "2i", 0.1715, 0.7869, 0.5462], ["O", "2i", 0.174, 0.1719, 0.8425], ["O", "2i", 0.1869, 0.3163, 0.336], ["O", "2i", 0.1886, 0.2763, 0.086], ["O", "2i", 0.1923, 0.2212, 0.5836], ["O", "2i", 0.3354, 0.0807, 0.382], ["O", "2i", 0.339, 0.4147, 0.8874], ["O", "2i", 0.3357, 0.014, 0.1201], ["O", "2i", 0.3732, 0.4819, 0.6411], ["O", "2i", 0.4682, 0.7603, 0.7867], ["O", "2i", 0.4732, 0.7522, 0.2822]], "relaxed_in": "r²SCAN+U (U = 1.7 eV on Mn)", "starting_structure": "a calculated one from the Materials Project"}, "values": {"electron_mass_mₑ": 15, "electron_masses_by_direction_mₑ": {"normal to the ac plane": 8.9, "along a": 11, "normal to the ab plane": "over 50"}, "electron_density_of_states_mass_mₑ": 5.1, "effective_density_of_conduction_states_at_300_K_per_cm3": 2.9e+20, "conduction_bottom_at": "zone-boundary point k = (0, 0.5, 0)", "distance_to_the_next_conduction_band_of_its_spin_eV": 1.92, "distance_to_the_conduction_bottom_of_the_other_spin_eV": 0.2, "hole_mass_mₑ": 16, "hole_masses_by_direction_mₑ": {"at 9° from [111]": 9.2, "at 14° from [11−1]": 18, "at 24° from [1−10]": 45}, "hole_density_of_states_mass_mₑ": 11, "effective_density_of_valence_states_at_300_K_per_cm3": 8.7e+20, "valence_top_at": "zone-boundary point k = (0, 0.5, −0.5)", "distance_to_the_next_valence_band_of_its_spin_eV": 0.0, "distance_to_the_valence_top_of_the_other_spin_eV": 0.01}, "ground_state": {"method": "r²SCAN+U", "program": "dft", "energy_above_hull_meV_per_atom": 47, "magnetic_order": "ferrimagnetic"}, "notes_on_the_results": {"notes": ["Electrons, whose edge lies at the zone-boundary point k = (0, 0.5, 0): 8.93 mₑ normal to the ac plane, 10.9 along a and 3100 normal to the ab plane, with a harmonic mean of 14.7. Their density-of-states mass, that of one band with both spins which would hold as many carriers as all their valleys do, is 5.06 mₑ. At the edge's own wavevector, the next band of its spin lies 2.03 eV higher. Among the states within 0.1 eV of the edge, that vertical distance falls to about 1.92 eV. The other spin's edge lies about 0.20 eV higher.", "HSE06 puts the valence top at zone-boundary point k = (0.5, 0, −0.5), so the holes' masses may differ from these.", "The gap of these bands, 0.40 eV, is well under HSE06's, 1.44, but HSE06 can overstate the gaps of such compounds, so either may be the nearer.", "The real crystal may be a metal, without these band edges.", "A check of the slopes at some points suggests that the interpolation makes the holes about 8% too heavy.", "The remaining notes are on the crystal's structure and ground state.", "Its opposed Mn moments are equal, as in an antiferromagnet, and it counts as ferrimagnetic only because no symmetry relates their sites."], "on_the_method": {"known_error": "We have no test on magnets or on bands as narrow as its electrons' and holes', whose masses depend strongly on the functional and the U, and whose real carriers often hop as small polarons."}}, "run_times": {"this_property": ["r²SCAN+U single point with band energies, 8 runs (51 atoms, 144 k-points, spin-polarised): from 3.7 min (bands at 34 k-points) to 8.8 min (bands at 160 k-points) on 16 vCPUs (Intel Xeon), summing to 50 min.", "BoltzTraP2, band interpolation and Boltzmann transport (51 atoms, 32 bands, 319 irreducible k-points): 7 s on 4 vCPUs (AMD EPYC).", "Together these used 13 vCPU-hours."]}}